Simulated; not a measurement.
{"formula": "Cs2KVF6", "space_group": "R-3m", "property": "relaxed structure and formation energy", "method": {"name": "r²SCAN+U (U = 1 eV on V)", "program": "dft", "known_error": "On oxides and halides with a U in our tests, it missed measured formation enthalpies by 0.03 eV per atom and volumes by 1% on average. Its competing phases and elements may have used one too. Put on one zero, their energies agreed within 0.13 meV per atom in nine of ten, but about one magnetic run in fifty ended in another state."}, "notes": ["A learned potential took the relaxation's first steps, and DFT finished it. No distortion of lower symmetry was looked for, except any that an order of spins or orbitals brings, so the crystal may be unstable against one.", "The hull is built from a list of measured and predicted phases of these elements, in the same method. Most of those were relaxed by a learned potential and then loosely by DFT, which in a few left the potential's cell as it was.", "The energies of the metals with a U, and of O₂, F₂ and Cl₂, each have a shift that is fitted to measured formation enthalpies.", "In our tests on fluorides of Cr and Co, the method favoured the metal's higher valence by about 0.2 eV per metal atom, which bears on the energy above the hull.", "The formation energy is relative to bcc Cs, bcc K, V's fitted energy and F₂'s fitted energy.", "Our list of phases has no other structure of this formula, so none was compared.", "In our tests on five chlorides and bromides, the gap in r²SCAN with a U was up to 1.5 eV too narrow. We have tested no fluoride, whose gap may be several eV too narrow.", "r²SCAN+U can choose the wrong magnetic order, or give one to a crystal that really has none.", "With a U, an order of the d orbitals can distort a crystal far more than it really does."], "caution": "Some of these results are doubtful; see the notes after them.", "structure": {"cell": {"a": 6.385, "c": 15.72}, "sites": [["Cs", "6c", 0, 0, 0.2492], ["K", "3a", 0, 0, 0], ["V", "3b", 0, 0, 0.5], ["F", "18h", 0.144, 0.856, 0.5719]], "relaxed_in": "r²SCAN+U (U = 1 eV on V)", "before_relaxation": {"source": "a measured one from the Crystallography Open Database", "space_group": "Fm-3m", "cell": {"a": 9.047}, "sites": [["Cs", "8c", 0.25, 0.25, 0.25], ["K", "4a", 0, 0, 0], ["V", "4b", 0.5, 0.5, 0.5], ["F", "24e", 0.285, 0, 0]]}}, "values": {"formation_energy_eV_per_atom": -3.199, "energy_above_hull_meV_per_atom": 0, "band_gap_eV": 1.86, "gap_is_direct": false, "least_direct_gap_eV": 1.9, "density_g_per_cm3": 4.22, "volume_Å3_per_atom": 18.5, "magnetic_order": "ferromagnetic", "kind_of_order_is_decided_in_this_method": false, "net_moment_μB_per_formula_unit": 2.0, "dimensions_of_bonding": 3, "is_polar": false, "nearest_neighbours_Å": {"V–F": 1.95, "K–F": 2.57, "Cs–F": 3.21}, "neighbours": {"Cs": "12 F (9 at 3.21 and 3 at 3.23 Å) [CsF₁₂ cuboctahedron]", "K": "6 F at 2.57 Å [KF₆ octahedron]", "V": "6 F at 1.95 Å [VF₆ octahedron]", "F": "1 V at 1.95 Å, 1 K at 2.57 Å and 4 Cs (3 at 3.21 and 1 at 3.23 Å)"}, "shortest_distances_of_other_pairs_Å": {"Cs–V": 3.91, "Cs–K": 3.92}, "lowest_mixture_of_other_formulas": [{"formula": "Cs3VF6", "space_group": "P2_1/c", "share_of_atoms": 0.667, "formation_energy_eV_per_atom": -3.147, "structure_is_by_analogy": true}, {"formula": "K3VF6", "space_group": "P2_1/c", "share_of_atoms": 0.333, "formation_energy_eV_per_atom": -3.169, "structure_is_by_analogy": true}], "energy_above_that_mixture_meV_per_atom": -45}, "measured": ["Measured at an unlisted temperature, in space group Fm-3m: a = 9.047 Å (Alter and Hoppe, Zeitschrift für anorganische und allgemeine Chemie 412, 110, 1975; COD 1534152). The relaxed volume is 0.1% smaller. The relaxed crystal is less symmetric than the measured one: its cell's shape differs by strains of up to 0.3%, and its atoms are displaced by up to 0.01 Å.", "Measured on Cs2KVF6 (elpasolite, Fm-3m): density 4.2 g/cm³ (powder).", "Measured on Cs2KVF6 (Fm-3m): volume 18.51 Å³/atom (diffraction)."], "notes_on_the_results": {"notes": ["The lowest orders that were compared lie within 1 meV per magnetic atom of each other, so in this method the crystal would order only below about 10 K, if at all, unless other pairs of spins couple more strongly.", "The crystal's structure is within 0.1 Å of space group Fm-3m.", "The crystal's relaxation began in space group Fm-3m with 10 atoms in the primitive cell, and didn't keep that symmetry.", "The magnetic order is undecided, since the lowest states are too close to rank with confidence.", "Occupations of the d shells' natural orbitals, out of 1 for each spin, with U = 1 eV on V: V, majority 0.99 × 2, 0.20 × 2, 0.11 and minority 0.18 × 2, 0.09, 0.07 × 2.", "The electrons with a U may settle in several states, and this is the lowest that a search found in this cell. The orbitals with a U have less symmetry than the starting structure, and the atoms were free to follow.", "The band gap is indirect, from the zone-boundary point k = (0, 0.5, 1) to Γ. Both edges of the gap belong to the majority spin. The least direct gap within one spin lies at the zone-boundary point k = (0, 0.5, 1). Here k is in the reciprocal axes of the conventional cell."]}, "run_times": {"relaxation_and_ground_state": ["r²SCAN+U single point, 3 runs (10 atoms, 4×4×4 k-mesh): from 5 s (light settings) to 15 s (spin-polarised) on 4 vCPUs (AMD EPYC), summing to 31 s.", "r²SCAN+U search for the lowest filling of the orbitals, 3 runs (10 atoms, 16 k-points, spin-polarised, light settings): 5 to 64 s each on 4 vCPUs (AMD EPYC), summing to 1.7 min.", "r²SCAN+U single point, 12 runs (spin-polarised): from 7 s (10 atoms, 3×3×3 k-mesh, light settings) to 21 s (10 atoms, 4×4×4 k-mesh) on 4 vCPUs (AMD EPYC), summing to 2.6 min.", "r²SCAN+U relaxation, 3 runs (10 atoms, 4×4×4 k-mesh, spin-polarised): from 13 s (4 steps) to 27 s (5 steps) on 4 vCPUs (AMD EPYC), summing to 59 s.", "r²SCAN+U relaxation, 2 runs (spin-polarised, 2 steps): 9 s (10 atoms, 6×6×6 k-mesh) and 20 s (20 atoms, 108 k-points) on 16 vCPUs (AMD EPYC).", "r²SCAN+U single point with band energies (10 atoms, 6×6×6 k-mesh, bands at 60 k-points, spin-polarised): 10 s on 16 vCPUs (AMD EPYC).", "r²SCAN+U single point with band energies (10 atoms, 6×6×6 k-mesh, bands at 20 k-points, spin-polarised): 18 s on 4 vCPUs (AMD EPYC).", "Together these used 35 vCPU-minutes."]}}